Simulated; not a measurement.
{"formula": "Pd2Si", "space_group": "P-62m", "property": "formation and cohesive energy", "units": {"formation energy": "eV per atom", "cohesive energy": "eV per atom"}, "notes": ["The measured volume is a single paper's, mostly at room temperature, and other papers' can differ from it by 1 or 2%.", "These energies are for 0 K, without zero-point motion, and without spin–orbit coupling unless their method names it.", "The starting structure is a measured one from the Crystallography Open Database, with 9 atoms in the primitive cell.", "Each ground state has the lowest of a few collinear magnetic orders, which needn't be the real crystal's.", "A method without structure_from relaxed the crystal itself. Its time sums all of its runs on this crystal, with any search of magnetic orders. A method with structure_from starts from that ground state, whose runs its time leaves out, and so does one with relaxed_again_from, which then relaxes the crystal by its own method. Runs on elements and free atoms, which many crystals share, are mostly left out too. Machines differ, so like runs' times can differ severalfold. K-points are counted before symmetry."], "calculated": {"learned potentials": [{"method": "MACE-MPA-0 (a learned potential that was trained on PBE), at its own relaxed structure and not DFT's", "program": "UPET 0.3.1; MACE 0.3.16; ASE 3.30", "values": {"formation energy": -0.688}, "vCPU_hours": 0.63, "longest_run": "The learned potentials MACE-MPA-0, PET-MAD, PET-OMat and PET-OMATPES, relaxation in each (43 atoms): 58 s on 4 vCPUs (AMD EPYC)", "time_is_shared_with": ["PET-MAD", "PET-OMATPES", "PET-OMat"]}, {"method": "PET-MAD (a learned potential that was trained on r²SCAN), at its own relaxed structure and not DFT's", "program": "UPET 0.3.1; MACE 0.3.16; ASE 3.30", "values": {"formation energy": -0.69}, "vCPU_hours": 0.63, "longest_run": "The learned potentials MACE-MPA-0, PET-MAD, PET-OMat and PET-OMATPES, relaxation in each (43 atoms): 58 s on 4 vCPUs (AMD EPYC)", "time_is_shared_with": ["PET-OMATPES", "PET-OMat", "MACE-MPA-0"]}, {"method": "PET-OMat (a learned potential that was trained on PBE), at its own relaxed structure and not DFT's", "program": "UPET 0.3.1; MACE 0.3.16; ASE 3.30", "values": {"formation energy": -0.692}, "vCPU_hours": 0.63, "longest_run": "The learned potentials MACE-MPA-0, PET-MAD, PET-OMat and PET-OMATPES, relaxation in each (43 atoms): 58 s on 4 vCPUs (AMD EPYC)", "time_is_shared_with": ["PET-MAD", "PET-OMATPES", "MACE-MPA-0"]}, {"method": "PET-OMATPES (a learned potential that was trained on r²SCAN), at its own relaxed structure and not DFT's", "program": "UPET 0.3.1; MACE 0.3.16; ASE 3.30", "values": {"formation energy": -0.679}, "vCPU_hours": 0.63, "longest_run": "The learned potentials MACE-MPA-0, PET-MAD, PET-OMat and PET-OMATPES, relaxation in each (43 atoms): 58 s on 4 vCPUs (AMD EPYC)", "time_is_shared_with": ["PET-MAD", "PET-OMat", "MACE-MPA-0"]}], "the local density approximation": [{"method": "LDA", "program": "our DFT code", "notes": ["Its PAW files were made for PBE, and in tests two programs' LDA formation energies typically differed by 0.01 eV per atom, and by 0.02 in oxides."], "values": {"formation energy": -0.771}, "volume_above_measured_percent": -2.7, "magnetic_order": "none", "vCPU_hours": 0.24, "longest_run": "Our DFT code, LDA relaxation (9 atoms, 896 k-points, 6 steps): 94 s on 4 vCPUs (Intel Xeon)"}], "GGAs": [{"method": "AM05", "program": "VASP 6.6.1", "values": {"formation energy": -0.793}, "volume_above_measured_percent": -1.0, "magnetic_order": "none"}, {"method": "BLYP", "program": "our DFT code", "notes": ["Its formation energy is from fcc Pd (space group Fm-3m, ferromagnetic in BLYP, unlike the real metal) and Si (space group Fd-3m)."], "values": {"formation energy": -0.504}, "volume_above_measured_percent": 9.9, "magnetic_order": "none", "vCPU_hours": 0.17, "longest_run": "Our DFT code, BLYP relaxation (9 atoms, 396 k-points, 9 steps): 61 s on 4 vCPUs (AMD EPYC)"}, {"method": "PBE", "program": "VASP 6.6.1", "notes": ["Its formation energy is from fcc Pd (space group Fm-3m, ferromagnetic in PBE, unlike the real metal) and Si (space group Fd-3m)."], "values": {"formation energy": -0.691}, "volume_above_measured_percent": 3.5, "magnetic_order": "none"}, {"method": "PBE", "program": "our DFT code", "values": {"formation energy": -0.689}, "volume_above_measured_percent": 3.5, "magnetic_order": "none", "vCPU_hours": 0.18, "longest_run": "Our DFT code, PBE relaxation (9 atoms, 396 k-points, 7 steps): 51 s on 4 vCPUs (AMD EPYC)"}, {"method": "PBEsol", "program": "our DFT code", "values": {"formation energy": -0.764}, "volume_above_measured_percent": -0.5, "magnetic_order": "none", "vCPU_hours": 0.3, "longest_run": "Our DFT code, PBEsol relaxation (9 atoms, 896 k-points, 6 steps): 91 s on 4 vCPUs (Intel Xeon)"}, {"method": "PBEsol", "program": "VASP 6.6.1", "values": {"formation energy": -0.768}, "volume_above_measured_percent": -0.4, "magnetic_order": "none", "notes_on_the_results": {"notes": ["Its formation energy is from fcc Pd (space group Fm-3m, ferromagnetic in PBEsol, unlike the real metal) and Si (space group Fd-3m)."]}}, {"method": "revPBE", "program": "our DFT code", "values": {"formation energy": -0.669}, "volume_above_measured_percent": 5.0, "magnetic_order": "none", "vCPU_hours": 0.18, "longest_run": "Our DFT code, revPBE single point with band energies (9 atoms, 396 k-points, bands at 158 k-points): 53 s on 4 vCPUs (Intel Xeon)", "notes_on_the_results": {"notes": ["Its formation energy is from fcc Pd (space group Fm-3m, ferromagnetic in revPBE, unlike the real metal) and Si (space group Fd-3m)."]}}, {"method": "RPBE", "program": "our DFT code", "notes": ["Its formation energy is from fcc Pd (space group Fm-3m, ferromagnetic in RPBE, unlike the real metal) and Si (space group Fd-3m)."], "values": {"formation energy": -0.66}, "volume_above_measured_percent": 5.7, "magnetic_order": "none", "vCPU_hours": 0.19, "longest_run": "Our DFT code, RPBE relaxation (9 atoms, 396 k-points, 6 steps): 79 s on 4 vCPUs (Intel Xeon)"}], "GGAs with dispersion forces": [{"method": "BEEF-vdW", "program": "VASP 6.6.1", "values": {"formation energy": -0.631}, "volume_above_measured_percent": 5.0, "magnetic_order": "none", "notes_on_the_results": {"notes": ["Its formation energy is from fcc Pd (space group Fm-3m, ferromagnetic in BEEF-vdW, unlike the real metal) and Si (space group Fd-3m)."]}}, {"method": "optB86b-vdW", "program": "VASP 6.6.1", "values": {"formation energy": -0.682}, "volume_above_measured_percent": 1.9, "magnetic_order": "none", "notes_on_the_results": {"notes": ["Its formation energy is from fcc Pd (space group Fm-3m, ferromagnetic in optB86b-vdW, unlike the real metal) and Si (space group Fd-3m)."]}}, {"method": "optB88-vdW", "program": "VASP 6.6.1", "values": {"formation energy": -0.612}, "volume_above_measured_percent": 4.1, "magnetic_order": "none", "notes_on_the_results": {"notes": ["Its formation energy is from fcc Pd (space group Fm-3m, ferromagnetic in optB88-vdW, unlike the real metal) and Si (space group Fd-3m)."]}}, {"method": "PBE+D3", "program": "our DFT code", "values": {"formation energy": -0.752}, "volume_above_measured_percent": -0.4, "magnetic_order": "none", "vCPU_hours": 0.34, "longest_run": "Our DFT code, PBE+D3 relaxation (9 atoms, 396 k-points, 8 steps): 1.7 min on 4 vCPUs (Intel Xeon)"}, {"method": "rev-vdW-DF2", "program": "VASP 6.6.1", "values": {"formation energy": -0.681}, "volume_above_measured_percent": 2.1, "magnetic_order": "none", "notes_on_the_results": {"notes": ["Its formation energy is from fcc Pd (space group Fm-3m, ferromagnetic in rev-vdW-DF2, unlike the real metal) and Si (space group Fd-3m)."]}}, {"method": "revPBE+D3", "program": "our DFT code", "values": {"formation energy": -0.796}, "volume_above_measured_percent": -2.5, "magnetic_order": "none", "vCPU_hours": 0.25, "longest_run": "Our DFT code, revPBE+D3 relaxation (9 atoms, 396 k-points, 6 steps): 82 s on 4 vCPUs (Intel Xeon)"}, {"method": "rVV10", "program": "VASP 6.6.1", "values": {"formation energy": -0.585}, "volume_above_measured_percent": 5.9, "magnetic_order": "none", "notes_on_the_results": {"notes": ["Its formation energy is from fcc Pd (space group Fm-3m, ferromagnetic in rVV10, unlike the real metal) and Si (space group Fd-3m)."]}}, {"method": "vdW-DF-cx", "program": "VASP 6.6.1", "values": {"formation energy": -0.721}, "volume_above_measured_percent": 0.5, "magnetic_order": "none"}, {"method": "vdW-DF2", "program": "VASP 6.6.1", "values": {"formation energy": -0.406}, "volume_above_measured_percent": 13.7, "magnetic_order": "none", "notes_on_the_results": {"notes": ["Its formation energy is from fcc Pd (space group Fm-3m, ferromagnetic in vdW-DF2, unlike the real metal) and Si (space group Fd-3m)."]}}, {"method": "vdW-DF3-opt2", "program": "VASP 6.6.1", "values": {"formation energy": -0.687}, "volume_above_measured_percent": 1.8, "magnetic_order": "none", "notes_on_the_results": {"notes": ["Its formation energy is from fcc Pd (space group Fm-3m, ferromagnetic in vdW-DF3-opt2, unlike the real metal) and Si (space group Fd-3m)."]}}, {"method": "BEEF-vdW, with its ensemble's spread", "program": "VASP 6.6.1", "relaxed_again_from": "r²SCAN", "uncertainty_of_the_calculation": {"formation energy": 0.14}, "values": {"formation energy": -0.631}}], "meta-GGAs": [{"method": "LAK", "program": "VASP 6.6.1", "notes": ["Its formation energy is from fcc Pd (space group Fm-3m, ferromagnetic in LAK, unlike the real metal) and Si (space group Fd-3m)."], "values": {"formation energy": -0.542}, "volume_above_measured_percent": 6.0, "magnetic_order": "none"}, {"method": "MS2", "program": "VASP 6.6.1", "values": {"formation energy": -0.652}, "volume_above_measured_percent": -0.4, "magnetic_order": "none", "notes_on_the_results": {"notes": ["Its formation energy is from fcc Pd (space group Fm-3m, ferromagnetic in MS2, unlike the real metal) and Si (space group Fd-3m)."]}}, {"method": "OFR2", "program": "VASP 6.6.1", "notes": ["In our tests this functional took one or more elements, which it isn't run on, to energies that seem too low by over 0.1 eV per atom. A compound could do the same."], "values": {"formation energy": -0.679}, "volume_above_measured_percent": 0.2, "magnetic_order": "none", "notes_on_the_results": {"notes": ["Its formation energy is from fcc Pd (space group Fm-3m, ferromagnetic in OFR2, unlike the real metal) and Si (space group Fd-3m)."]}}, {"method": "revTPSS", "program": "VASP 6.6.1", "notes": ["In our tests this functional took one or more elements, which it isn't run on, to energies that seem too low by over 0.1 eV per atom. A compound could do the same."], "values": {"formation energy": -0.768}, "volume_above_measured_percent": -0.7, "magnetic_order": "none", "notes_on_the_results": {"notes": ["Its formation energy is from fcc Pd (space group Fm-3m, ferromagnetic in revTPSS, unlike the real metal) and Si (space group Fd-3m)."]}}, {"method": "r²SCAN", "program": "our DFT code", "values": {"formation energy": -0.683, "cohesive energy": 4.97}, "volume_above_measured_percent": 1.2, "magnetic_order": "none", "vCPU_hours": 0.34, "longest_run": "Our DFT code, r²SCAN relaxation (9 atoms, 396 k-points, 5 steps): 95 s on 4 vCPUs (Intel Xeon)", "notes_on_the_results": {"notes": ["Its formation energy is from fcc Pd (space group Fm-3m, ferromagnetic in r²SCAN, unlike the real metal; the moments lower it by about 10 meV per atom) and Si (space group Fd-3m)."]}}, {"method": "r²SCAN", "program": "VASP 6.6.1", "values": {"formation energy": -0.68, "cohesive energy": 4.97}, "volume_above_measured_percent": 1.3, "magnetic_order": "none", "notes_on_the_results": {"notes": ["Its formation energy is from fcc Pd (space group Fm-3m, ferromagnetic in r²SCAN, unlike the real metal; the moments lower it by about 10 meV per atom) and Si (space group Fd-3m)."]}}, {"method": "r²SCAN", "program": "ABINIT 10.8.3", "values": {"formation energy": -0.668}, "volume_above_measured_percent": 1.8, "magnetic_order": "none", "notes_on_the_results": {"notes": ["Its formation energy is from fcc Pd (space group Fm-3m, ferromagnetic in r²SCAN, unlike the real metal; the moments lower it by about 10 meV per atom) and Si (space group Fd-3m)."]}}, {"method": "r²SCAN+D3", "program": "our DFT code", "values": {"formation energy": -0.713}, "volume_above_measured_percent": -0.5, "magnetic_order": "none", "vCPU_hours": 0.48, "longest_run": "Our DFT code, r²SCAN+D3 single point (9 atoms, 360 k-points, spin-polarised, light settings): 76 s on 4 vCPUs (Intel Xeon)", "notes_on_the_results": {"notes": ["Its formation energy is from fcc Pd (space group Fm-3m, ferromagnetic in r²SCAN+D3, unlike the real metal; the moments lower it by about 10 meV per atom) and Si (space group Fd-3m)."]}}, {"method": "r²SCAN+D4", "program": "our DFT code", "values": {"formation energy": -0.709}, "volume_above_measured_percent": 0.3, "magnetic_order": "none", "vCPU_hours": 0.21, "longest_run": "Our DFT code, r²SCAN+D4 relaxation (9 atoms, 396 k-points, 4 steps): 47 s on 4 vCPUs (AMD EPYC)", "notes_on_the_results": {"notes": ["Its formation energy is from fcc Pd (space group Fm-3m, ferromagnetic in r²SCAN+D4, unlike the real metal; the moments lower it by about 10 meV per atom) and Si (space group Fd-3m)."]}}, {"method": "r²SCAN+rVV10", "program": "our DFT code", "values": {"formation energy": -0.694, "cohesive energy": 5.26}, "volume_above_measured_percent": 0.2, "magnetic_order": "none", "vCPU_hours": 0.3, "longest_run": "Our DFT code, r²SCAN+rVV10 single point (9 atoms, 360 k-points, spin-polarised, light settings): 49 s on 4 vCPUs (AMD EPYC)", "notes_on_the_results": {"notes": ["Its formation energy is from fcc Pd (space group Fm-3m, ferromagnetic in r²SCAN+rVV10, unlike the real metal; the moments lower it by about 10 meV per atom) and Si (space group Fd-3m)."]}}, {"method": "r²SCAN-L", "program": "VASP 6.6.1", "notes": ["In our tests this functional took one or more elements, which it isn't run on, to energies that seem too low by over 0.1 eV per atom. A compound could do the same."], "values": {"formation energy": -0.586}, "volume_above_measured_percent": 3.4, "magnetic_order": "none", "notes_on_the_results": {"notes": ["Its formation energy is from fcc Pd (space group Fm-3m, ferromagnetic in r²SCAN-L, unlike the real metal) and Si (space group Fd-3m)."]}}, {"method": "SCAN", "program": "VASP 6.6.1", "notes": ["Its formation energy is from fcc Pd (space group Fm-3m, ferromagnetic in SCAN, unlike the real metal) and Si (space group Fd-3m)."], "values": {"formation energy": -0.756}, "volume_above_measured_percent": -0.7, "magnetic_order": "none"}], "hybrid functionals": [{"method": "B3LYP", "program": "our DFT code", "values": {"formation energy": -0.645}, "volume_above_measured_percent": 5.8, "magnetic_order": "none", "vCPU_hours": 1.8, "longest_run": "Our DFT code, B3LYP relaxation (9 atoms, 112 k-points, 7 steps): 2.5 min on 16 vCPUs (AMD EPYC)", "notes_on_the_results": {"notes": ["Its formation energy is from fcc Pd (space group Fm-3m, ferromagnetic in the lowest state that our search found in B3LYP, unlike the real metal) and Si (space group Fd-3m)."]}}, {"method": "HSE06", "program": "our DFT code", "notes": ["Its formation energy is from fcc Pd (space group Fm-3m, ferromagnetic in the lowest state that our search found in HSE06, unlike the real metal; the moments lower it by about 50 meV per atom) and Si (space group Fd-3m)."], "values": {"formation energy": -0.833}, "volume_above_measured_percent": 0.4, "magnetic_order": "none", "vCPU_hours": 1.4, "longest_run": "Our DFT code, r²SCAN relaxation (9 atoms, 396 k-points, 5 steps): 95 s on 4 vCPUs (Intel Xeon)"}, {"method": "HSE06", "program": "VASP 6.6.1", "notes": ["Its formation energy is from fcc Pd (space group Fm-3m, ferromagnetic in the lowest state that our search found in HSE06, unlike the real metal; the moments lower it by about 50 meV per atom) and Si (space group Fd-3m)."], "values": {"formation energy": -0.832}, "volume_above_measured_percent": 0.3, "magnetic_order": "ferromagnetic, too faint to trust"}, {"method": "HSE06+D3", "program": "our DFT code", "values": {"formation energy": -0.911}, "volume_above_measured_percent": -4.0, "magnetic_order": "none", "vCPU_hours": 1.3, "longest_run": "Our DFT code, HSE06+D3 relaxation (9 atoms, 112 k-points, 5 steps): 98 s on 16 vCPUs (AMD EPYC)", "notes_on_the_results": {"notes": ["Its formation energy is from fcc Pd (space group Fm-3m, ferromagnetic in the lowest state that our search found in HSE06+D3, unlike the real metal; the moments lower it by about 50 meV per atom) and Si (space group Fd-3m)."]}}, {"method": "HSEsol", "program": "our DFT code", "values": {"formation energy": -0.885}, "volume_above_measured_percent": -2.0, "magnetic_order": "none", "vCPU_hours": 2.0, "longest_run": "Our DFT code, HSEsol relaxation (9 atoms, 112 k-points, 5 steps): 3.3 min on 16 vCPUs (Intel Xeon)", "notes_on_the_results": {"notes": ["Its formation energy is from fcc Pd (space group Fm-3m, ferromagnetic in the lowest state that our search found in HSEsol, unlike the real metal) and Si (space group Fd-3m)."]}}, {"method": "PBE0", "program": "our DFT code", "values": {"formation energy": -0.856}, "volume_above_measured_percent": 0.3, "magnetic_order": "none", "vCPU_hours": 2.1, "longest_run": "Our DFT code, PBE0 relaxation (9 atoms, 112 k-points, 4 steps): 2.3 min on 16 vCPUs (AMD EPYC)", "notes_on_the_results": {"notes": ["Its formation energy is from fcc Pd (space group Fm-3m, ferromagnetic in the lowest state that our search found in PBE0, unlike the real metal) and Si (space group Fd-3m)."]}}, {"method": "r²SCAN0", "program": "our DFT code", "values": {"formation energy": -0.864}, "volume_above_measured_percent": -1.0, "magnetic_order": "none", "vCPU_hours": 1.7, "longest_run": "Our DFT code, r²SCAN0 single point (9 atoms, 112 k-points, spin-polarised): 1.9 min on 16 vCPUs (AMD EPYC)", "notes_on_the_results": {"notes": ["Its formation energy is from fcc Pd (space group Fm-3m, ferromagnetic in the lowest state that our search found in r²SCAN0, unlike the real metal) and Si (space group Fd-3m)."]}}, {"method": "r²SCANh", "program": "our DFT code", "values": {"formation energy": -0.758}, "volume_above_measured_percent": 0.3, "magnetic_order": "none", "vCPU_hours": 2.9, "longest_run": "Our DFT code, r²SCANh single point (9 atoms, 112 k-points, spin-polarised): 6.3 min on 16 vCPUs (AMD EPYC)", "notes_on_the_results": {"notes": ["Its formation energy is from fcc Pd (space group Fm-3m, ferromagnetic in the lowest state that our search found in r²SCANh, unlike the real metal) and Si (space group Fd-3m)."]}}], "the RPA": [{"method": "RPA", "program": "VASP 6.6.1", "structure_from": "r²SCAN", "uncertainty_of_the_calculation": {"formation energy": 0.03, "cohesive energy": 0.08}, "notes": ["The RPA's orbitals, r²SCAN's and not PBEsol's, were chosen here partly because they matched measured energies and volumes slightly better, in tests that may have included this crystal."], "values": {"formation energy": -0.68, "cohesive energy": 4.55}}]}, "without_a_value": [{"methods": ["AFQMC on cohesion, on r²SCAN in our DFT code"], "why": "Our set-up doesn't run it: This set-up of AFQMC has no energy for a free atom of Pd."}, {"methods": ["diffusion Monte Carlo on cohesion, on r²SCAN in our DFT code"], "why": "Our set-up doesn't run it: As it's set up here, diffusion Monte Carlo takes only an insulator without moments, and this crystal isn't one."}]}